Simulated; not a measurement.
{"formula": "CuPtF6", "space_group": "Cc", "property": "a calculation that gave no result", "of": {"calculation": "magnetocrystalline anisotropy", "settings": {"functional": "r2SCAN", "self-consistent": false}}, "method": {"name": "magnetocrystalline anisotropy, for the crystal as relaxed in r²SCAN+U (U = 3 eV on Cu)", "program": "dft"}, "notes": ["The remaining notes are on the crystal's structure and ground state.", "In our tests on five chlorides and bromides, the gap in r²SCAN with a U was up to 1.5 eV too narrow. We have tested no fluoride, whose gap may be several eV too narrow.", "With spin–orbit coupling a gap in r²SCAN+U is usually too narrow, so it needn't be nearer the real one than the gap without.", "r²SCAN+U can choose the wrong magnetic order, or give one to a crystal that really has none.", "Where Cu is beyond divalent, the gap and the moments can be false: r²SCAN with a U gave both to LaCuO₃, whose films are paramagnetic metals (Wang et al., arXiv:2504.07369, 2025).", "With a U, an order of the d orbitals can distort a crystal far more than it really does."], "structure": {"cell": {"a": 4.866, "b": 8.462, "c": 9.293, "beta": 90.56}, "sites": [["Cu", "4a", 0, 0.1689, 0], ["Pt", "4a", 0.0117, 0.4839, 0.2502], ["F", "4a", 0.1694, 0.3192, 0.126], ["F", "4a", 0.1749, 0.3539, 0.6291], ["F", "4a", 0.1897, 0.0118, 0.6285], ["F", "4a", 0.3437, 0.4842, 0.3739], ["F", "4a", 0.3451, 0.1738, 0.8738], ["F", "4a", 0.3576, 0.1467, 0.37]], "relaxed_in": "r²SCAN+U (U = 3 eV on Cu)", "starting_structure": "a calculated one from the Alexandria database"}, "ground_state": {"method": "r²SCAN+U", "program": "dft", "energy_above_hull_meV_per_atom": 0, "magnetic_order": "ferromagnetic"}, "notes_on_the_results": {"notes": ["The anisotropy is not settled, since second variation couldn't be solved, and self-consistent runs alone aren't made for an order of so low a symmetry. The finest k-mesh has 75 points, with a smearing of 0.05 eV.", "The remaining notes are on the crystal's structure and ground state.", "The crystal's relaxation began in space group P-31c with 16 atoms in the primitive cell, and didn't keep that symmetry."]}, "run_times": {"this_calculation": ["r²SCAN single point with force-theorem magnetic anisotropy, stopped by an error (16 atoms, 75 k-points, spin-polarised): 36 s on 16 vCPUs (AMD EPYC).", "r²SCAN single point, 2 runs (16 atoms, 75 k-points, spin-polarised): 51 to 71 s each on 4 vCPUs.", "pymatgen, Ewald sums of magnetic dipoles: 1 s on 4 vCPUs (Intel Xeon).", "Together these used 18 vCPU-minutes."]}}